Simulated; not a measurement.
{"formula": "FrK2PtO2", "space_group": "Pnnm", "property": "refractive index and optical absorption", "method": {"name": "r²SCAN by independent particles, moved to HSE06's gap, without excitons, local fields, phonons or spin–orbit coupling", "program": "dft", "known_error": "We have no test on magnets, and in our tests on 54 other crystals with direct gaps over 1.2 eV, it missed the refractive index measured below the gap by 3% on average."}, "notes": ["Spin–orbit coupling, which is left out, may change the gap and this spectrum.", "The onsets share the error of HSE06's gap. In our one test on a magnet of a 4d or 5d metal HSE06's gap was about 2 eV wider than the measured one, and in 44 magnetic insulators of 3d metals it missed by 0.7 eV on average.", "The remaining notes are on the crystal's structure and ground state.", "Nearly all the compounds of Fr from which the hull is built are copies of like elements' compounds, so a missing competing phase is likelier than usual.", "The magnetic orders were compared without spin–orbit coupling, which is strong on Pt, and can change which is lowest.", "r²SCAN can choose the wrong magnetic order, or give one to a crystal that really has none."], "caution": "Some of these results are doubtful; see the notes after them.", "structure": {"cell": {"a": 6.087, "b": 10.478, "c": 4.719}, "sites": [["Fr", "2a", 0, 0, 0], ["K", "4g", 0.4469, 0.2191, 0], ["Pt", "2c", 0, 0.5, 0], ["O", "4g", 0.2096, 0.6394, 0]], "relaxed_in": "r²SCAN", "starting_structure": "a guess, made by putting other elements into another crystal's structure, with its cell estimated from like compounds, by learned potentials and a fit to DFT's volumes"}, "values": {"refractive_index_at_long_wavelengths": 1.94, "electronic_permittivity": 3.76, "refractive_index_at_589_nm": 1.95, "refractive_index_at_589_nm_by_polarisation": {"along a": 1.95, "along b": 2.01, "along c": 1.88}, "birefringence_at_long_wavelengths": 0.087, "birefringence_at_589_nm": 0.136, "abbe_number": null, "onset_of_direct_absorption_at_1_per_μm_eV": 1.66, "onset_above_band_gap_eV": 0.04, "onset_of_direct_absorption_at_10_per_μm_eV": 3.92, "direct_absorption_at_589_nm_per_μm": 0, "efficiency_of_an_ideal_solar_cell_0.5_μm_thick_by_direct_absorption_percent": 10.0}, "ground_state": {"method": "r²SCAN", "program": "dft", "energy_above_hull_meV_per_atom": 0, "magnetic_order": "ferromagnetic", "kind_of_order_is_decided_in_this_method": false}, "notes_on_the_results": {"notes": ["Every transition is moved up by 1.32 eV, which makes the least direct gap 1.64 eV, as in HSE06. That is also its band gap, to within 0.02 eV.", "The transition across r²SCAN's least direct gap, at Γ, is forbidden or nearly so: its Kane energy 2|p|²/m is under 0.01 eV. The first transition at that point whose mean Kane energy is 1 eV or more lies 2.51 eV higher.", "Some polarisation reaches 1 per μm at 1.65 eV, and at 1.78 eV all of them do, a spread of 0.13 eV. By axis, it is first reached at 1.66 eV along a, 1.78 eV along b and 1.65 eV along c.", "Up to 9 eV, the mean ε₂, smoothed by 0.1 eV, has peaks of 0.69 at 1.8 eV, 4.4 at 4.2 eV and 4.4 at 5.7 eV.", "The mean index rises by 0.3539 from 656 to 486 nm, for an Abbe number of 2.7, which doesn't count, since the crystal absorbs at or near those wavelengths.", "Sunlight (AM1.5G) offers 24.7 mA/cm² above the band gap of 1.62 eV, of which a film 500 nm thick on a mirror, with no reflection at its front, absorbs 8.4. With only the radiative loss of a perfect absorber with that gap, a film's efficiency would be 10.0%. That is as uncertain as the absorption near the edge.", "The shift exceeds the gap that it corrects, so the strength of the absorption near the edge is uncertain. Where that absorption is strong, the index is uncertain too, even at long wavelengths. In a magnet one shift for all transitions is crude, and those within an ion's own shell, which colour many such crystals, are missing. If p, d or f levels of Pt form a band edge, spin–orbit coupling mixes them, which can brighten a weak or forbidden transition, though not one that parity forbids, and can shrink the spread between polarisations.", "HSE06 can hold up moments and open a false gap in a compound of a 4d or 5d metal that is really a metal, as many ruthenates and molybdates are.", "The remaining notes are on the crystal's structure and ground state.", "The magnetic order is undecided, since the lowest states are too close to rank with confidence.", "The gap depends on the order: in r²SCAN and on the same k-points, another state, with opposed spins and no net moment, has a gap that is 0.05 eV wider.", "Without a U, the gap in r²SCAN of a compound with moments on an open d shell can be several times too narrow."]}, "run_times": {"this_property": ["HSE06 single point with band energies (12 atoms, 30 k-points, bands at 9 k-points, spin-polarised): 26 s on 32 vCPUs (Intel Xeon).", "r²SCAN single point with independent-particle optics, 2 runs (12 atoms, 126 k-points, spin-polarised): 53 s (1 k-point for the optics, 26 empty bands) and 40 min (66 empty bands, k·p interpolation between the k-points) on 4 vCPUs.", "Together these used 3.0 vCPU-hours."]}}